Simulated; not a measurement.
{"formula": "BeSiAsP", "space_group": "I2_12_12_1", "property": "point defect", "of": {"defect": "Li on Be's site"}, "method": {"name": "HSE06 supercell at one k-point, with the atoms held where r²SCAN left them after a search in PBEsol, and corrected for its size", "program": "VASP 6.6.1, with our DFT code for the band gap and the permittivities, and pydefect 0.10.1 for the correction"}, "notes": ["Charges from +1 to −1 were calculated, in a supercell of 48 atoms whose images lie 9.8 Å apart. There, at one mean-value k-point, away from Γ, VASP relaxed eight defect structures with PBEsol, and then, with r²SCAN, the best at each charge that the defect held. A relaxation stops, often at its first step in the second functional, once it is predicted to gain under 4 meV more in the first or 8 meV in the second, and that gain is counted. One that runs out of steps may have up to 50 meV left. The size correction (after Kumagai and Oba) uses a static permittivity of 10.1 to 10.5 by axis.", "Only the nearest neighbours are listed, so longer bonds may be left out.", "A shallow level's depth isn't the hybrid's own, since the model takes its mass and permittivity from the study in r²SCAN.", "The remaining notes are on the crystal's structure and ground state.", "The gap in r²SCAN is typically 20 to 30% too narrow, by our tests."], "caution": "Some of these results are doubtful; see the notes after them.", "values": {"host_band_gap_eV": 1.53, "stable_charges": [0, -1], "transition_levels": [{"charges": "0/-1", "above_valence_band_eV": 0.07, "below_conduction_band_eV": 1.46, "kind": "shallow acceptor"}]}, "structure": {"cell": {"a": 5.221, "b": 5.233, "c": 10.416}, "sites": [["Be", "4c", 0, 0.25, 0.119], ["Si", "4c", 0, 0.25, 0.6213], ["As", "4a", 0.7692, 0, 0.25], ["P", "4b", 0.25, 0.0107, 0]], "relaxed_in": "r²SCAN", "starting_structure": "a calculated one from the Open Quantum Materials Database"}, "ground_state": {"method": "r²SCAN", "program": "our DFT code", "energy_above_hull_meV_per_atom": 8, "magnetic_order": "none"}, "notes_on_the_results": {"notes": ["VASP then ran HSE06 on two of the defect's structures and on the perfect cell, with the atoms held. Those are the states that were stable in r²SCAN or might become so, and the hybrid hasn't tested any other charge. The valence-band top is the perfect cell's highest level, moved by r²SCAN's step from its k-point to the true top, and the gap of 1.5 eV is HSE06's by our DFT code.", "As the Fermi level rises through the gap, the defect's charge goes from 0 to −1. (0/−1) is shallow: no deeper state of its hole was found, and a hydrogen-like model with a calculated band mass of 0.5 free-electron masses binds it by roughly 0.065 eV. No positive state was found to be stable in the gap.", "Counting from the valence-band top, the study from r²SCAN's energies, in the same gap, has (0/−1) shallow, about 0.065 eV from the valence-band top by a hydrogen-like model.", "At a charge of −1, it has 2 P at 2.33 Å and 2 As at 2.37 Å, where Be had 2 P at 2.19 Å and 2 As at 2.24 Å.", "In HSE06 some of the charge is in a band at a charge of 0, so that state is left out.", "These further numbers aren't settled. A state at a charge of 0 isn't counted, since some of the charge is in a band. If it is counted, then by HSE06's own states, at 0 and −1, (0/−1) lies 0.33 eV above the valence-band top. The energy of so spread a hole depends on the cell. At its one k-point, the perfect crystal's highest filled level lies 0.13 eV below the valence-band top, and the hole gains up to 0.15 eV by exchange with itself.", "Another form of this crystal is 5 meV per atom lower, so this one may be unstable to a distortion that this supercell can't hold."], "on_the_method": {"known_error": "Only two deep acceptors' levels were checked, which were 0.06 and 0.13 eV deeper than measured."}}, "run_times": {"this_property": ["Our DFT code, r²SCAN single point (8 atoms, 72 k-points): 6 s on 4 vCPUs (AMD EPYC).", "Our DFT code, HSE06 single point with band energies, 2 runs (8 atoms, 5×5×5 k-mesh): 47 s (bands at 2 k-points) and 49 s (bands at 1 k-point) on 16 vCPUs (AMD EPYC).", "Our DFT code, r²SCAN single point with band energies (8 atoms, 128 k-points, bands at 4 k-points): 9 s on 4 vCPUs (AMD EPYC).", "Our DFT code, r²SCAN DFPT Γ-point phonons, permittivity and Born charges with their ground state (8 atoms, 144 k-points, 9×9×9 k-mesh for the density and further k-points of its own for the field's response): 36 s on 16 vCPUs (AMD EPYC).", "pydefect, finite-size charge corrections, 8 runs: 1 to 3 s each on 4 vCPUs (AMD EPYC), summing to 16 s.", "Its runs, timed or not, include those on the perfect crystal, and the semilocal search for the defect's structures."]}}